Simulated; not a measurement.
{"formula": "La2Pt2Al", "space_group": "C2/c", "property": "relaxed structure and formation energy", "method": {"name": "r²SCAN", "program": "our DFT code", "known_error": "On alloys and other crystals with few anions or none in our tests, it missed measured formation enthalpies by 0.05 eV per atom and volumes by 1.5% on average. Its competing phases and elements may have used any of our builds. Put on one zero, their energies agreed within 0.13 meV per atom in nine of ten, but about one magnetic run in fifty ended in another state."}, "notes": ["A learned potential took the relaxation's first steps, and DFT finished it. No distortion of lower symmetry was looked for, except any that an order of spins or orbitals brings, so the crystal may be unstable against one.", "The values with spin–orbit coupling rest on a further run, with no atom moved. All the others leave it out. In our tests on six compounds, our DFT code and VASP differed by 0.01 eV per atom on average in the coupling's effect on the formation energy.", "The hull is built from a list of measured and predicted phases of these elements, in the same method. Most of those were relaxed by a learned potential and then loosely by DFT, which in a few left the potential's cell as it was.", "In our tests the cohesive energies of 22 transition metals missed by 0.4 eV per atom on average, and a compound carries its elements' errors in proportion.", "The states at the Fermi level are averaged over about 0.1 eV.", "The formation energy is relative to double hcp La, fcc Pt and fcc Al.", "Our list of phases has no other structure of this formula, so none was compared."], "structure": {"cell": {"a": 9.986, "b": 5.83, "c": 8.175, "beta": 104.26}, "sites": [["La", "8f", 0.1498, 0.1386, 0.1504], ["Pt", "8f", 0.129, 0.3703, 0.5024], ["Al", "4e", 0, 0.6336, 0.25]], "relaxed_in": "r²SCAN", "before_relaxation": {"source": "a calculated one from the Alexandria database", "space_group": "C2/c", "cell": {"a": 10.038, "b": 5.82, "c": 8.192, "beta": 104.25}, "sites": [["La", "8f", 0.1499, 0.1394, 0.1498], ["Pt", "8f", 0.129, 0.3691, 0.5023], ["Al", "4e", 0, 0.6365, 0.25]]}}, "values": {"formation_energy_eV_per_atom": -1.129, "energy_above_hull_meV_per_atom": 55, "cohesive_energy_eV_per_atom": 5.69, "band_gap_eV": 0.0, "states_at_fermi_level_per_eV_per_atom": 0.63, "unenhanced_sommerfeld_coefficient_mJ_per_K2_per_mol_of_atoms": 1.49, "density_g_per_cm3": 10.01, "volume_Å3_per_atom": 23.06, "magnetic_order": "none", "formation_energy_with_spin_orbit_eV_per_atom": -1.112, "band_gap_with_spin_orbit_eV": 0.0, "states_at_fermi_level_with_spin_orbit_per_eV_per_atom": 0.66, "dimensions_of_bonding": 3, "is_polar": false, "nearest_neighbours_Å": {"Pt–Al": 2.64, "La–Pt": 3.07}, "neighbours": {"La": "6 Pt at 3.07 to 3.23 Å, 4 Al at 3.39 to 3.51 Å and 5 La (2 at 3.68, 2 at 3.74 and 1 at 3.76 Å)", "Pt": "2 Al at 2.64 and 2.65 Å, 2 Pt at 2.80 and 2.98 Å and 6 La at 3.07 to 3.23 Å", "Al": "4 Pt (2 at 2.64 and 2 at 2.65 Å) and 8 La at 3.39 to 3.51 Å [icosahedron]"}, "lowest_mixture_of_other_formulas": [{"formula": "LaPtAl", "space_group": "Pnma", "share_of_atoms": 0.6, "formation_energy_eV_per_atom": -1.125, "structure_is_from": "the Materials Project"}, {"formula": "LaPt", "space_group": "Cmcm", "share_of_atoms": 0.4, "formation_energy_eV_per_atom": -1.273, "structure_is_from": "the Materials Project"}], "energy_above_that_mixture_meV_per_atom": 55}, "notes_on_the_results": {"notes": ["No lower state came from starting with parallel or opposed spins."]}, "run_times": {"relaxation_and_ground_state": ["The learned potential PET-MAD, first guess at the structure, which DFT may not use (10 atoms): 10 s on 4 vCPUs (Intel Xeon).", "Our DFT code, r²SCAN single point, 2 runs (10 atoms): 14 s (144 k-points, light settings) and 25 s (48 k-points, spin-polarised) on 4 vCPUs (AMD EPYC).", "Our DFT code, r²SCAN single point, 9 runs: from 10 s (10 atoms, 144 k-points, spin-polarised, light settings) to 20 s (20 atoms, 72 k-points, spin-polarised, light settings) on 16 vCPUs, summing to 2.1 min.", "Our DFT code, r²SCAN relaxation (10 atoms, 192 k-points, 4 steps): 12 s on 16 vCPUs (AMD EPYC).", "Our DFT code, r²SCAN single point with band energies (10 atoms, 196 k-points, bands at 298 k-points): 17 s on 16 vCPUs (AMD EPYC).", "Our DFT code, r²SCAN single point with density of states (10 atoms, 90 k-points, 720-point k-mesh for the density of states): 13 s on 16 vCPUs (AMD EPYC).", "Our DFT code, r²SCAN+SOC single point with density of states (10 atoms, 90 k-points, 720-point k-mesh for the density of states): 57 s on 16 vCPUs (AMD EPYC).", "Together these used 63 vCPU-minutes."]}}